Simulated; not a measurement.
{"formula": "NbFe0.25Rh0.75P", "space_group": "Pnma", "property": "random alloy", "of": {"alloy": "NbFe1-xRhxP", "x": 0.75}, "method": {"name": "r²SCAN on a special quasirandom cell of 60 atoms, at 0 K and without the entropy of mixing", "program": "The DFT code, and icet 4.0 for the arrangement", "known_error": "We have no test on such alloys, and in our tests on eight alloys of two metals, the mixing energy missed the measured or fitted one by 17 meV per atom on average, and by 48 in Cu–Au."}, "notes": ["In our tests on metals, r²SCAN made strong magnets' moments 14% too large on average, and gave moments to many that have no magnetic order, which can also shift a mixing energy.", "Without a U, r²SCAN's gap in a compound with moments on an open d shell can be several times too narrow, or missing.", "r²SCAN puts the magnetic metals Cr, Fe and Co too low in energy beside many of their compounds, so one that has been made can seem unstable, most of all where that element is among its competing phases. In our tests, the formation energies of CoSb, Co₂P, Zr₂Co, HfCo₂, FeGe, FeSi and Cr₃Si lay about 0.1 to 0.2 eV per atom above measured ones, but those of Pt's alloys with Cr or Fe (CrPt₃, FePt, FePt₃ and Fe₃Pt) lay about as far below."], "structure": {"cell": {"a": 6.305, "b": 3.694, "c": 7.141}, "sites": [["Nb", "4c", 0.0276, 0.25, 0.1691], [{"Fe": 0.25, "Rh": 0.75}, "4c", 0.1462, 0.25, 0.5627], ["P", "4c", 0.2687, 0.25, 0.8753]], "relaxed_in": "r²SCAN", "starting_structure": "one between the relaxed NbFeP and NbRhP, both begun in the structure of NbFeP, which is a calculated one from the Materials Project"}, "values": {"mixing_energy_meV_per_atom": 5.6, "interaction_parameter_eV_per_shared_site": 0.09, "formation_energy_eV_per_atom": -0.922, "net_spin_moment_μB_per_atom": 0.13, "mean_sizes_of_spin_moments_in_atomic_spheres_μB": {"Fe": 1.56}, "density_g_per_cm3": 8.59, "volume_Å3_per_atom": 13.86, "volume_above_vegards_law_percent": 0.7}, "ground_state": {"method": "r²SCAN", "program": "dft", "energy_above_hull_meV_per_atom": 6}, "notes_on_the_results": {"notes": ["The mixing energy takes the end members on the cell's own k-points, and would be 5.5 meV per atom with them on their usual meshes. In our tests on small cells of metals, the k-points left errors of up to 4 meV per atom in the mixing energy.", "Neither end member was found to have moments. The cell was first relaxed without spin, and then again from 3 μB on each Fe, all parallel. That ended 4.6 meV per atom lower, and gives the values. No other start was tried, so a lower state may exist. A run without spin in both builds of the DFT code puts its energy on the end members' scale, which shifts it by under 0.01 meV per atom.", "The structure is the supercell's average, in NbFeP's symmetry, and the atoms lie up to 0.13 Å from its sites. A learned potential took the relaxation's first steps, and DFT finished it.", "The formation energy is relative to bcc Nb, fcc Rh, ferromagnetic bcc Fe and black P (measured enthalpies usually start from red P or else from white P, which lies higher)."]}, "run_times": {"this_property": ["r²SCAN single point, 14 runs (12 atoms): from 9 s (224 k-points, light settings) to 34 s (224 k-points, spin-polarised, light settings) on 4 vCPUs (AMD EPYC), summing to 4.8 min.", "r²SCAN single point, 10 runs: from 8 s (12 atoms, 200 k-points, spin-polarised, light settings) to 7.6 min (60 atoms, 48 k-points, spin-polarised) on 16 vCPUs, summing to 14 min.", "r²SCAN single point (60 atoms, 120 k-points, spin-polarised): 15 min on 32 vCPUs (Intel Xeon).", "r²SCAN relaxation, 6 runs: from 12 s (12 atoms, 240 k-points, 7 steps) to 13 min (60 atoms, 48 k-points, spin-polarised, 6 steps) on 16 vCPUs, summing to 16 min.", "r²SCAN single point with band energies, 2 runs (12 atoms, 320 k-points): 11 s (bands at 256 k-points) and 22 s (bands at 813 k-points) on 16 vCPUs (AMD EPYC).", "r²SCAN single point with band energies, 2 runs (12 atoms, 320 k-points): 15 s (bands at 17 k-points) and 16 s (bands at 27 k-points) on 4 vCPUs (AMD EPYC).", "The learned potential PET-MAD, first guess at the structure, which DFT may not use (12 atoms): 13 s on 4 vCPUs (AMD EPYC).", "r²SCAN single point, 8 runs (12 atoms): from 8 s (200 k-points, light settings) to 25 s (200 k-points, spin-polarised, light settings) on 4 vCPUs (AMD EPYC), summing to 1.9 min.", "r²SCAN single point, 7 runs: from 7 s (12 atoms, 200 k-points, spin-polarised, light settings) to 3.2 min (60 atoms, 120 k-points) on 16 vCPUs (AMD EPYC), summing to 4.9 min.", "r²SCAN relaxation, 2 runs: 12 s (12 atoms, 224 k-points, 6 steps) and 2.5 min (60 atoms, 48 k-points, 5 steps) on 16 vCPUs (AMD EPYC).", "r²SCAN single point with band energies (12 atoms, 270 k-points, bands at 246 k-points): 6 s on 16 vCPUs (AMD EPYC).", "The learned potential PET-MAD, relaxations of the shaken end members, with the choice of their supercell (60 atoms): 63 s on 4 vCPUs (AMD EPYC).", "icet and the learned potential PET-MAD, search for a special quasirandom structure, and its relaxation to start DFT from (60 atoms): 38 s on 4 vCPUs (AMD EPYC).", "Together these used 19 vCPU-hours.", "Its runs, timed or not, include those on its pure end members."]}}